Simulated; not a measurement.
{"material": "amorphous SiO₂/largely crystalline HfO₂ with an oxide layer of 75% B and 25% P", "family": "dipole layers between amorphous silica and largely crystalline hafnia", "design": {"dopant": "P", "codopant": "B", "share": 75}, "added_cations_1e14_per_cm2": {"B": 5.44, "P": 1.81}, "method": "Learned potentials made this structure. NEP89 quenched the two films, and PET-MAD relaxed them, and then, with every mass set to 25 u, melted the middle of the stack at 5000 K, held it at 3200 K for 4.5 ps, cooled it to 1400 K in 9 ps and then to 100 K, and relaxed it. r²SCAN at 500 eV (PAW, Γ point, dipole correction) then relaxed it for up to 12 steps, towards 0.12 eV/Å. Atoms tagged 0 stayed where the potentials put them, and those tagged 2 moved as one body. The undoped stacks' and crystalline oxides' values were calculated beforehand in the DFT code, with the same PAW files. A threshold shift is the vacuum step of a blank, which is the same stack with a layer of HfO₂, less this stack's. In trials with P alone, no chain of bonds joined the silica to the hafnia in 3 of 16 cells. The shift of such a cell is that of two separate faces with the oxide between them, and not of a bonded gate stack.", "check_against_measurements": "This method missed its check: for six elements, differences between mean shifts were 0.32 V off, where 0.25 was allowed and predicting no change gives 0.44. That supports a large change's direction, and not its size. The other quantities are unchecked. No measured shift was compared for B. No measured shift was compared for P.", "limits": "There is no silicon channel, gate metal or fixed charge, and the layer was put at the interface by hand. The potentials have no explicit long-range electrostatics. PET-MAD's energies favour large dipoles more than r²SCAN's do, so it probably exaggerates differences between layers. The slab's free faces can set its gap. The melt's height is fixed by an assumed volume for each oxide, which the added thickness mostly repeats.", "note": "This is one small glass. Its step scatters from glass to glass by 0.6 to 1.2 V, depending on the layer, so only the mean of many is a prediction. A state's shares are as the DFT code divides it among the atoms, and another division would give other shares.", "zero_of_the_shifts": "The blank only adds HfO₂ to HfO₂, which should shift nothing, yet its vacuum step lies 0.26 ± 0.05 V from that of the stack with no layer, for an unknown cause. So the zero of these shifts is unsure by about that much, and those from the blank were mostly more negative than the measured ones.", "threshold_shift_of_all_cells_V": {"mean": -0.31, "standard_error": 0.099, "cells": 124, "mean_from_the_stack_with_no_layer": -0.061}, "r2SCAN": {"vacuum_step_hafnia_less_silica_eV": 2.642, "slab_gap_eV": 1.595, "highest_filled_state_shares": {"Si": 0.0, "O": 0.95, "Hf": 0.05, "P": 0.0, "B": 0.0}, "lowest_empty_state_shares": {"Si": 0.32, "O": 0.68, "Hf": 0.0, "P": 0.0, "B": 0.0}, "threshold_shift_V": -4.42, "largest_force_left_eV_per_angstrom": 0.103, "dopants": {"B": {"effective_coordination_number": 3.08, "oxygen_bond_angstrom": 1.387, "share_of_its_oxygens_on_Si": 0.2, "share_of_its_oxygens_on_Hf": 0.53}, "P": {"effective_coordination_number": 3.94, "oxygen_bond_angstrom": 1.534, "share_of_its_oxygens_on_Si": 0.12, "share_of_its_oxygens_on_Hf": 0.75}}, "Si_O_Si_bridges": 44, "oxygens_on_one_Si": 7, "O_O_bonds": 0}, "structure_from_the_learned_potentials": {"cell_angstrom": [10.5, 10.5, 29.0], "elements": "Si O O Si O O O O O O O O O O Si O O O O Si O Si O Si O O O Si O O Si O Si Si O O O O O Si O O Si Si Si Si Si O O O O O O Si Si O O O Si Si Si Si O O O O O O Si Si O O O O O Hf O O Hf Hf O O O Hf Hf O Hf O Hf O O Hf O O O O O O O O O O Hf Hf O Hf O Hf Hf Hf O O Hf O O O O O O O O Hf O O O O O O Hf O O Hf O Hf Hf O Hf O Hf Hf Hf O O O O O P O O O B P O B O O O O B O O B O B O B", "tags": "0110000011001011011111110101001001100110111010111110011011000011000001101222211212122212221112222212212111211111211122111211212112221111222121221111111111111111111111", "positions_angstrom": [[5.218, 5.362, 7.931], [1.154, 6.392, 11.694], [10.032, 2.51, 8.923], [4.324, 3.213, 6.042], [1.137, 1.319, 5.858], [6.629, 0.207, 6.06], [0.399, 10.289, 8.012], [4.559, 6.758, 7.372], [1.714, 3.716, 12.166], [10.409, 1.752, 11.887], [2.836, 3.386, 5.4], [2.194, 7.564, 6.588], [0.986, 8.282, 9.806], [7.838, 1.337, 8.178], [1.046, 3.027, 9.136], [7.662, 6.586, 9.236], [4.456, 1.588, 6.171], [9.136, 9.362, 9.76], [5.746, 6.572, 11.352], [8.828, 1.5, 12.103], [5.435, 5.062, 9.471], [4.635, 9.605, 9.315], [1.827, 2.07, 10.158], [3.278, 10.194, 12.034], [0.028, 6.51, 5.44], [8.486, 10.424, 12.142], [10.154, 7.907, 7.593], [1.141, 7.995, 11.411], [5.563, 3.87, 5.166], [4.366, 4.037, 7.465], [6.971, 5.162, 15.508], [4.326, 9.26, 6.219], [7.028, 4.199, 5.868], [8.162, 5.314, 8.409], [10.287, 8.57, 12.078], [3.38, 8.829, 8.584], [7.637, 2.713, 6.076], [5.855, 8.539, 9.608], [4.081, 10.328, 10.625], [1.472, 2.885, 6.136], [3.319, 5.44, 10.821], [7.775, 8.017, 11.456], [6.728, 7.436, 10.41], [0.607, 7.782, 6.27], [1.799, 5.009, 11.161], [0.201, 0.11, 6.391], [8.944, 9.109, 11.382], [5.11, 4.102, 12.139], [8.285, 2.114, 13.469], [2.379, 0.992, 12.393], [2.417, 8.808, 11.99], [1.792, 2.91, 7.728], [9.182, 0.542, 6.079], [4.897, 5.235, 11.031], [8.469, 2.38, 9.251], [9.522, 5.233, 7.489], [4.878, 8.779, 15.085], [6.259, 4.838, 14.065], [10.381, 8.952, 8.825], [7.81, 1.194, 6.576], [5.103, 0.162, 6.612], [3.623, 8.076, 7.158], [1.048, 4.536, 9.774], [8.086, 2.046, 10.761], [5.194, 0.178, 8.22], [0.514, 9.245, 5.555], [6.644, 5.122, 7.163], [0.252, 3.848, 5.663], [9.777, 5.136, 5.902], [1.463, 2.139, 11.75], [6.166, 6.301, 16.301], [8.309, 4.967, 5.18], [1.959, 3.811, 18.604], [5.454, 8.441, 22.009], [5.455, 5.722, 21.825], [1.957, 6.976, 23.407], [1.956, 5.723, 21.825], [5.593, 4.444, 18.419], [9.089, 0.302, 19.663], [5.452, 1.721, 23.398], [3.093, 7.58, 16.382], [3.702, 0.428, 23.763], [3.66, 9.775, 20.094], [7.203, 9.559, 22.295], [0.204, 4.314, 22.312], [1.951, 3.196, 22.016], [5.078, 7.807, 16.917], [7.2, 2.868, 23.832], [8.951, 1.721, 23.401], [8.954, 3.199, 22.02], [8.499, 5.686, 15.191], [3.869, 3.446, 18.27], [8.748, 9.764, 17.928], [7.203, 8.123, 23.829], [1.947, 0.473, 21.812], [8.958, 5.727, 21.831], [8.95, 0.474, 21.812], [1.956, 8.443, 22.009], [0.54, 1.234, 18.905], [0.202, 2.868, 23.834], [5.452, 0.47, 21.811], [7.206, 7.135, 19.742], [3.704, 4.311, 22.305], [1.892, 10.2, 19.137], [0.162, 4.34, 20.199], [5.596, 5.944, 19.773], [3.705, 8.125, 23.828], [1.73, 5.601, 19.732], [7.322, 3.412, 18.324], [8.909, 6.164, 19.759], [7.556, 8.662, 16.327], [7.212, 10.122, 20.188], [5.455, 6.975, 23.408], [4.462, 1.996, 19.438], [3.688, 4.844, 20.14], [6.669, 1.476, 18.079], [7.2, 0.426, 23.768], [3.707, 5.68, 23.78], [10.294, 2.404, 14.614], [8.817, 2.284, 19.203], [5.542, 9.66, 17.739], [3.705, 9.559, 22.291], [7.348, 4.542, 20.163], [0.235, 6.886, 19.992], [7.205, 5.68, 23.785], [1.409, 8.68, 17.877], [8.955, 8.446, 22.017], [0.143, 9.665, 20.208], [0.089, 3.114, 18.547], [5.454, 3.195, 22.013], [0.212, 5.68, 23.788], [1.95, 1.721, 23.4], [9.087, 4.781, 18.162], [5.371, 0.257, 19.493], [7.08, 0.159, 16.593], [0.636, 7.326, 15.818], [0.206, 9.561, 22.293], [0.199, 0.426, 23.768], [8.957, 6.978, 23.413], [9.887, 5.823, 16.509], [7.204, 4.313, 22.31], [0.164, 3.725, 16.516], [3.702, 2.869, 23.829], [0.209, 8.124, 23.827], [4.396, 3.334, 14.289], [8.501, 1.274, 15.709], [1.698, 7.512, 16.936], [1.45, 6.177, 17.723], [1.626, 1.887, 16.033], [3.953, 2.234, 16.441], [5.258, 4.093, 13.553], [4.573, 10.203, 14.709], [7.898, 3.91, 9.075], [0.592, 2.648, 15.708], [4.491, 7.139, 18.696], [9.056, 7.317, 17.681], [4.45, 10.166, 13.14], [3.878, 4.496, 16.375], [2.872, 1.192, 16.374], [3.246, 0.258, 15.24], [5.782, 0.571, 15.062], [8.481, 8.527, 17.321], [7.177, 3.809, 16.377], [9.002, 1.94, 14.662], [2.808, 0.541, 17.617], [4.068, 3.415, 15.644]]}, "structure_after_r2SCAN": {"cell_angstrom": [10.5, 10.5, 29.0], "elements": "Si O O Si O O O O O O O O O O Si O O O O Si O Si O Si O O O Si O O Si O Si Si O O O O O Si O O Si Si Si Si Si O O O O O O Si Si O O O Si Si Si Si O O O O O O Si Si O O O O O Hf O O Hf Hf O O O Hf Hf O Hf O Hf O O Hf O O O O O O O O O O Hf Hf O Hf O Hf Hf Hf O O Hf O O O O O O O O Hf O O O O O O Hf O O Hf O Hf Hf O Hf O Hf Hf Hf O O O O O P O O O B P O B O O O O B O O B O B O B", "tags": "0110000011001011011111110101001001100110111010111110011011000011000001101222211212122212221112222212212111211111211122111211212112221111222121221111111111111111111111", "positions_angstrom": [[5.218, 5.362, 7.931], [1.232, 6.4, 11.662], [10.056, 2.504, 8.903], [4.324, 3.213, 6.042], [1.137, 1.319, 5.858], [6.629, 0.207, 6.06], [0.399, 10.289, 8.012], [4.559, 6.758, 7.372], [1.661, 3.686, 12.172], [10.47, 1.581, 11.767], [2.836, 3.386, 5.4], [2.194, 7.564, 6.588], [0.999, 8.285, 9.789], [7.838, 1.337, 8.178], [1.071, 3.016, 9.158], [7.652, 6.592, 9.214], [4.456, 1.588, 6.171], [9.138, 9.346, 9.759], [5.703, 6.588, 11.312], [8.887, 1.46, 12.09], [5.464, 5.05, 9.448], [4.633, 9.614, 9.319], [1.884, 2.077, 10.165], [3.356, 10.2, 12.044], [0.028, 6.51, 5.44], [8.465, 10.399, 12.129], [10.154, 7.907, 7.593], [1.184, 8.004, 11.403], [5.563, 3.87, 5.166], [4.366, 4.037, 7.465], [7.389, 5.02, 15.309], [4.326, 9.26, 6.219], [7.028, 4.199, 5.868], [8.168, 5.31, 8.426], [10.313, 8.554, 12.052], [3.38, 8.829, 8.584], [7.637, 2.713, 6.076], [5.863, 8.558, 9.598], [4.048, 10.376, 10.574], [1.472, 2.885, 6.136], [3.369, 5.305, 10.855], [7.796, 7.976, 11.442], [6.716, 7.444, 10.413], [0.607, 7.782, 6.27], [1.824, 4.975, 11.18], [0.201, 0.11, 6.391], [8.952, 9.086, 11.392], [5.355, 4.024, 12.02], [8.481, 2.151, 13.45], [2.467, 0.998, 12.416], [2.457, 8.832, 11.957], [1.792, 2.91, 7.728], [9.182, 0.542, 6.079], [4.957, 5.182, 11.025], [8.495, 2.368, 9.257], [9.522, 5.233, 7.489], [5.262, 8.631, 14.816], [6.686, 4.656, 13.853], [10.381, 8.952, 8.825], [7.81, 1.194, 6.576], [5.103, 0.162, 6.612], [3.623, 8.076, 7.158], [1.074, 4.533, 9.771], [8.127, 2.032, 10.76], [5.194, 0.178, 8.22], [0.514, 9.245, 5.555], [6.644, 5.122, 7.163], [0.252, 3.848, 5.663], [9.777, 5.136, 5.902], [1.494, 2.094, 11.768], [6.509, 6.134, 16.037], [8.309, 4.967, 5.18], [2.287, 3.696, 18.487], [5.797, 8.343, 21.84], [5.798, 5.624, 21.655], [2.3, 6.879, 23.237], [2.299, 5.625, 21.655], [5.95, 4.347, 18.216], [9.418, 0.206, 19.507], [5.795, 1.623, 23.229], [3.511, 7.472, 16.191], [4.045, 0.33, 23.593], [3.996, 9.671, 19.924], [7.546, 9.461, 22.126], [0.547, 4.216, 22.143], [2.294, 3.098, 21.847], [5.52, 7.708, 16.711], [7.544, 2.771, 23.663], [9.294, 1.623, 23.231], [9.297, 3.102, 21.85], [8.921, 5.558, 15.015], [4.204, 3.367, 18.16], [9.051, 9.658, 17.739], [7.546, 8.025, 23.659], [2.29, 0.375, 21.642], [9.301, 5.63, 21.661], [9.294, 0.376, 21.642], [2.299, 8.345, 21.839], [0.844, 1.14, 18.778], [0.545, 2.77, 23.664], [5.795, 0.372, 21.641], [7.589, 7.027, 19.547], [4.047, 4.213, 22.136], [2.218, 10.11, 19.0], [0.47, 4.272, 20.033], [5.976, 5.84, 19.601], [4.048, 8.027, 23.658], [2.071, 5.507, 19.574], [7.675, 3.329, 18.148], [9.279, 6.043, 19.616], [7.737, 8.508, 16.276], [7.545, 10.019, 20.0], [5.798, 6.877, 23.238], [4.776, 1.904, 19.307], [4.055, 4.766, 19.938], [6.979, 1.402, 17.924], [7.544, 0.329, 23.598], [4.05, 5.582, 23.61], [10.578, 2.35, 14.456], [9.134, 2.189, 19.034], [5.8, 9.626, 17.538], [4.048, 9.462, 22.122], [7.698, 4.444, 19.979], [0.595, 6.794, 19.781], [7.548, 5.582, 23.616], [1.843, 8.573, 17.706], [9.298, 8.348, 21.848], [0.469, 9.554, 20.024], [0.424, 3.013, 18.413], [5.797, 3.098, 21.844], [0.555, 5.583, 23.619], [2.294, 1.623, 23.23], [9.45, 4.686, 17.972], [5.69, 0.168, 19.349], [7.38, 0.075, 16.489], [1.053, 7.226, 15.644], [0.549, 9.464, 22.124], [0.542, 0.329, 23.599], [9.3, 6.88, 23.244], [10.291, 5.738, 16.363], [7.547, 4.216, 22.141], [0.568, 3.604, 16.365], [4.045, 2.771, 23.659], [0.552, 8.026, 23.657], [4.725, 3.26, 14.168], [8.852, 1.152, 15.603], [2.123, 7.408, 16.762], [1.865, 6.073, 17.545], [2.003, 1.764, 15.686], [4.306, 2.116, 16.291], [5.603, 3.978, 13.437], [4.917, 10.069, 14.562], [7.915, 3.895, 9.056], [0.95, 2.551, 15.526], [4.94, 7.046, 18.469], [9.416, 7.227, 17.467], [4.646, 10.116, 12.988], [4.114, 4.385, 16.238], [3.208, 1.109, 16.226], [3.612, 0.07, 15.168], [6.134, 0.441, 14.86], [8.766, 8.404, 17.186], [7.581, 3.67, 16.176], [9.288, 1.897, 14.591], [3.059, 0.525, 17.482], [4.375, 3.312, 15.526]]}, "run_times": ["melt and quench of 2 cells with the learned potential PET-MAD, 64 runs (166 atoms): 1,981 to 5,864 s each on 4 vCPUs (AMD EPYC, Intel Xeon).", "r²SCAN relaxation, 127 runs (166 atoms): 99 to 917 s each on 16 vCPUs (AMD EPYC, Intel Xeon).", "HSE06 single point, 4 runs (166 atoms): 399 to 1,049 s each on 16 vCPUs (AMD EPYC, Intel Xeon)."]}